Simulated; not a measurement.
{"formula": "Ni3Sb", "space_group": "Pmmn", "property": "vacancy", "of": {"defect": "Ni vacancy", "site": ["Ni", "2a", 0.25, 0.25, 0.1844], "charge": 0}, "method": {"name": "r²SCAN supercell, relaxed in a fixed cell", "program": "dft", "known_error": "In 25 pure metals the vacancy's energy was 0.3 eV from the measured one on average and up to 1.1 eV off; no alloy or metallic compound was checked, and of magnetic compounds only two oxides, whose O vacancies were 0.3 and 0.9 eV too high."}, "notes": ["It is in a supercell of 64 atoms that repeats every 10.0 Å.", "An element's sites are numbered in the order in which the structure lists them.", "The values leave out spin–orbit coupling.", "The remaining notes are on the crystal's structure and ground state.", "A real form can lie above another if it is made at high pressure or temperature. DFT can also misrank two forms, as r²SCAN puts rutile above anatase, and hcp Co above bcc."], "caution": "Some of these results are doubtful; see the notes after them.", "structure": {"origin_choice": 2, "cell": {"a": 4.244, "b": 5.274, "c": 4.479}, "sites": [["Ni", "2a", 0.25, 0.25, 0.1844], ["Ni", "4e", 0.25, 0.0005, 0.6727], ["Sb", "2b", 0.25, 0.75, 0.1787]], "relaxed_in": "r²SCAN", "starting_structure": "a measured one from the Crystallography Open Database"}, "values": {"formation_energy_with_its_atom_put_in_its_element_eV": 0.18, "the_same_with_no_atom_moved_eV": 0.22, "element_as": "ferromagnetic fcc Ni (space group Fm-3m)", "change_of_net_moment_muB": 0.0}, "ground_state": {"method": "r²SCAN", "program": "dft", "energy_above_hull_meV_per_atom": 27, "magnetic_order": "none"}, "notes_on_the_results": {"notes": ["Of the sites that DFT relaxed, the cheapest is Ni1.", "Relaxing moves the nearest atoms: 8 Ni by under 0.01 Å on average; 4 Sb by 0.03 Å inwards.", "A learned potential (PET-OMat) gave DFT its first guesses, and found no other low minimum by pushing the atoms around this vacancy. Also relaxed: Ni2, 0.10 eV higher (its largest move is Sb's 0.12 Å).", "The crystal lies above a mixture that has elemental Ni, so Ni's chemical potential in it may be above the element's, which would raise the energy by as much.", "The remaining notes are on the crystal's structure and ground state.", "Another structure of this formula, one built by analogy with a form of Pt₃Sb, in space group I4/mmm, lies 7 meV per atom below the crystal."]}, "run_times": {"this_property": ["The learned potential PET-OMat, relaxations of a supercell with a vacancy (63 atoms, 2 defect positions): 34 s on 16 vCPUs (AMD EPYC).", "r²SCAN relaxation in a fixed cell, 3 runs (3×3×3 k-mesh, 4 steps): from 51 s to 74 s (both of those: 63 atoms) on 16 vCPUs (AMD EPYC), summing to 3.0 min.", "r²SCAN single point, 9 runs: from 10 s (8 atoms, 1,728 k-points) to 5.4 min (63 atoms, 6×6×6 k-mesh) on 16 vCPUs (AMD EPYC), summing to 17 min.", "r²SCAN single point (8 atoms, 216 k-points): 10 s on 4 vCPUs (AMD EPYC).", "Together these used 5.6 vCPU-hours.", "Its runs, timed or not, include those on the perfect crystal, but not any shared ones behind its element's energy."]}}